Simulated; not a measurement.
{"fragment": "CHC", "formula": "C2H", "covered_by": "N*, 6 in the cell, or 6.0 a nm²", "face": "Rh(111)", "about": "Part of a network of reactions for the thermal atomic layer deposition of Rh on itself. The slab was cut from the crystal at rev-vdW-DF2's lattice (a = 3.811 Å), and is 6.6 Å thick, with its lowest 50% of atoms held. In rev-vdW-DF2's tests of this slab with Cl, CO and an adatom, a finer k-mesh than the energies' moved an energy of adsorption by up to 0.01 eV (0.6%), a wider cell (where the site was the same) by 0.04 eV (2.1%), and more held layers by 0.06 eV (3.0%), where the percentages are of those energies' mean size. The clean slab has no moment in rev-vdW-DF2, but r²SCAN+rVV10 has a magnetic state that is 3 meV an atom lower, which isn't used.", "method": "Plane-wave PAW DFT in our DFT code. rev-vdW-DF2 made the structures and vibrations, from starts that learned potentials proposed, and r²SCAN+rVV10, optB88-vdW and RPBE are single points on those structures. optB88-vdW is close kin to rev-vdW-DF2, so their agreement shows little. RPBE has no dispersion, so it binds large fragments too weakly, to the slab and to each other. A star marks what is adsorbed. Energies are electronic, with no zero-point energy unless they say so. PET-MAD ran with D3 dispersion. The slab is Rh64, with its lowest 32 atoms held, in a cell of 1.01 nm² by 22.5 Å, with a dipole correction. Its k-mesh is 2×2 shifted for structures and 3×3 shifted for energies, which are extrapolated from a Gaussian smearing of 0.2 eV. Each energy had a search for lower electronic states. rev-vdW-DF2's also tested for a magnet, and the other methods have spin only where it found one. In a bond or a structure the slab's atoms are marked (s) and the layer's (l), and z is from the slab's highest atom under the layer alone. Atoms count as bonded within 1.22 times the sum of their covalent radii plus 0.1 Å, and hollows of different stacking aren't told apart. Wavenumbers are with the slab held still, so by the reduced mass the stretch of a bond to one of its atoms is too low, by up to about half where that atom is much the lighter. The layer is held still too, so the stretch of a heavy atom's bond to one of its light atoms can be several times too low. The layer's copies are spectators, and whatever the equation names is added to them. Every structure has that same count, which stay whole on the slab but are arranged anew, and its energy is taken against the layer alone, as its own search arranged it, which needn't be the lowest way. What is added can squeeze the spectators into the rest of a small cell, which can cost more than on a wide face at this coverage. Only a metal atom that is added, bare or in a complex, may bond to spectators, and not if one of its ligands is their like. Any other bond to one counts as another species, and so as another step. Whether such a layer would form, or last at a process's temperature, isn't tested here.", "the_layer_alone_in_rev-vdW-DF2": {"copies_by_their_bonds": {"N to 3 Rh": 6}}, "known_errors": ["Against 9 binding energies of H, O and small molecules on Ru, Rh and Ir, derived from measurements, the mean absolute error was 0.33 eV (29% of the mean size) in rev-vdW-DF2, 0.49 (43%) in r²SCAN+rVV10, 0.33 (29%) in optB88-vdW and 0.29 (25%) in RPBE. In rev-vdW-DF2, all of them were too strong. RPBE's error is mostly that of NH₃ and two alkanes, which it binds too weakly or not at all. In rev-vdW-DF2, 7 differences between them of over 0.2 eV (0.61 on average) were 25% off, and 100% had the right sign. So rev-vdW-DF2 missed our pass mark (0.2 eV and 25%, with differences under 50% off and 85% right in sign). Trends between faces are barely tested. No measured case had a halogen, a precursor or a large ligand, or was on Mo or a compound.", "That check is of clean faces. Among spectators only two values were checked, water's binding among O on Ru and CO's barrier to burning among O on Rh (with 0.44 of a layer, against the measured 0.5), and the mean absolute error was 0.18 eV (20% of the mean size) in rev-vdW-DF2, 0.33 (37%) in r²SCAN+rVV10, 0.18 (21%) in optB88-vdW and 0.27 (30%) in RPBE. These are too few for a pass.", "A lower arrangement may exist. A fragment that is no step's reactant has seldom had such a start.", "Of 161 random states and tops on covered faces, a search twice as long from another seed found one lower by over 0.1 eV for 29 (18%), by 1.12 eV at most, and only a higher one for 25. It found one for 1 of the 2 that had none.", "In 14 random cases with no spin in the narrower cells, VASP's r²SCAN+rVV10 gave the saddles' heights over their two ends within 0.008 eV of this program's on average (1.0% of their mean size), and 0.04 eV at worst."], "search": "The learned potential PET-MAD relaxed 72 starts, and then 32 changes to the lowest. Some were set aside, as it bonded to a spectator (9 starts). Another learned potential relaxed the lowest again. DFT relaxed 5 of the proposed structures.", "reaction": "2 CH4(g) → CHC* + 3.5 H2(g)", "its_energy_eV": {"covered": {"rev-vdW-DF2": 3.29, "r²SCAN+rVV10": 3.46, "optB88-vdW": 3.39, "RPBE": 4.06, "range": "0.77 eV, 22% of their mean size (0.17 eV without RPBE)", "signs": "agree"}, "clean": {"rev-vdW-DF2": 2.44, "r²SCAN+rVV10": 2.57, "optB88-vdW": 2.57, "RPBE": 3.2}}, "rise_from_the_clean_face_eV": {"rev-vdW-DF2": 0.85, "r²SCAN+rVV10": 0.89, "optB88-vdW": 0.82, "RPBE": 0.86, "range": "0.07 eV, 8% of their mean size (0.07 eV without RPBE)", "signs": "agree"}, "in_rev-vdW-DF2": {"bonded": "C to 3 Rh; C to 2 Rh", "bonded_on_the_clean_face": "C to 3 Rh (×2)", "bonds_to_the_slab_Å": {"C1–Rh(s)": [1.92, 2.1, 2.1], "C2–Rh(s)": [2.17, 2.18]}, "own_bonds_Å": {"C1–C2": 1.33, "C2–H3": 1.09}, "bader_charge_e": -0.37, "bader_charges_e": {"C1": -0.3, "C2": -0.23, "H3": 0.16}, "work_function_eV": {"the_layer_alone": 6.04, "with_it": 5.72}, "wavenumbers_cm-1": "179 270 307 425 470 686 839 1461 3144", "to_the_nearest_spectators_Å": ["C2–N(l) 3.05", "C1–N(l) 3.13", "C1–N(l) 4.00"], "structure_Å": "C1 0.00 0.00 1.10; C2 -0.03 1.28 1.46; H3 -0.06 1.89 2.36; Rh(s) 0.00 -1.51 -0.09; Rh(s) -1.35 0.92 -0.22; Rh(s) 1.34 0.97 -0.21; N(l) -1.44 3.93 0.90; N(l) 0.06 -3.12 0.97; N(l) -3.93 -0.73 0.95"}, "run_times": ["a search for a fragment's layers with the learned potential PET-MAD (84 atoms): 974 s on 16 vCPUs (AMD EPYC).", "anneals by molecular dynamics, and relaxations with a learned potential, and not DFT (70 atoms): 98 s on one shared H100.", "relaxations with a learned potential, and not DFT, 2 runs (70 to 73 atoms): 1 s each on one shared H100.", "rev-vdW-DF2 relaxation of a slab in our DFT code, 10 runs (70 to 73 atoms): 39 to 206 s each on 16 vCPUs (AMD EPYC, Intel Xeon).", "rev-vdW-DF2 single point on a slab in our DFT code, with a search for lower electronic states, 3 runs (70 to 73 atoms): 51 to 533 s each on 16 vCPUs (AMD EPYC, Intel Xeon).", "a search for a fragment's poses with the learned potential PET-MAD (67 atoms): 129 s on 16 vCPUs (AMD EPYC).", "a search for a fragment's poses among spectators with the learned potential PET-MAD (73 atoms): 209 s on 16 vCPUs (Intel Xeon).", "r²SCAN+rVV10 single point on a slab in our DFT code, with a search for lower electronic states, 2 runs (70 to 73 atoms): 138 to 325 s each on 16 vCPUs (AMD EPYC, Intel Xeon).", "optB88-vdW single point on a slab in our DFT code, with a search for lower electronic states, 2 runs (70 to 73 atoms): 51 to 95 s each on 16 vCPUs (AMD EPYC, Intel Xeon).", "RPBE single point on a slab in our DFT code, with a search for lower electronic states, 2 runs (70 to 73 atoms): 36 to 82 s each on 16 vCPUs (AMD EPYC).", "rev-vdW-DF2 force constants of an adsorbate by finite differences in our DFT code (73 atoms): 261 s on 16 vCPUs (AMD EPYC)."]}